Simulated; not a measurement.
{"material": "amorphous Ge₄₈Sb₉Se₃₁S₁₂", "family": "selector and phase-change alloys", "design": {"base": "Ge", "second": "Se", "second_percent": 31, "third": "S", "third_percent": 12, "fourth": "Sb", "fourth_percent": 9}, "nominal_atomic_percent": {"Ge": 48.0, "S": 12.0, "Sb": 9.0, "Se": 31.0}, "method": "A learned potential (a NEP) cooled 6 melts of about 100 atoms (starting temperature 1200 K) at 0.7 K/ps, under 0.3 GPa, and another, PET-MAD, annealed them. r²SCAN+rVV10 then relaxed each glass's atoms and volume at 0 K. The melts were cooled under a load, which was chosen to bring six trial glasses near their measured densities. So fast a quench leaves more disorder than a real glass has, and the composition may really crystallise or unmix. VASP then calculated the cells in r²SCAN+rVV10 at one k-point, without spin. A cell counts as relaxed if no force is over 0.15 eV/Å. A learned potential proposes how the ions follow a strain or a field, and directions in which it slides are pinned. That can leave one cell's modulus a fifth too high. The moduli are Voigt's averages, an upper bound. Neighbours are counted within 0.4 Å of the sum of their covalent radii but not across four-membered rings, and their means are over the atoms. The mean bond length averages each kind of bond's median. The formation energy is from the elements' crystals and molecules, whose runs had their own cutoff and k-meshes, with no correction. The electrons' responses are plain r²SCAN's. The spectrum is of independent electrons on a finer mesh, with the empty bands raised by HSE06's shift. Tauc's line is fitted where α is 100,000 to 400,000 per cm. The index is at 1550 nm, from that spectrum alone. The index leaves out the defects' absorption, below the Tauc gap or under 0.25 eV in r²SCAN. A nearly gapless cell's index can be a fifth from the others'.", "check_against_measurements": {"summary": "Against measurements on chalcogenide films and glasses, this method's mean error, and its root-mean-square error in a change, were: density 3% low and 4% (32 cases, and 1 with no value); Young's modulus 14% low and 20% (32 cases); index 7% high and 11% (18 cases); dielectric constant κ 4% high and 24% (8 cases, and 2 with no value); Tauc gap 22% low and 29% (27 cases). Over amorphous materials of all sorts, they were 1% high and 2% for 50 bond lengths, and 1% high and 13% for 53 coordination numbers. Between like materials the Tauc gap did no better than predicting no change. There were too few cases to judge dielectric constant κ. No formation energy or thermal conductivity was compared.", "properties": {"density": {"bar": "met", "least_change_taken_as_resolved": "10%"}, "Young's modulus": {"bar": "missed, with an error in a change of 20%, against a bar of 13% and 44% for predicting no change", "least_change_taken_as_resolved": "22%"}, "refractive index": {"bar": "missed, with an error in a change of 11%, against a bar of 3.5% and 22% for predicting no change", "least_change_taken_as_resolved": "13%"}, "mean bond length": {"bar": "missed, with an error in a change of 2.7% among films, against a bar of 2% and 22% for predicting no change", "least_change_taken_as_resolved": "4%"}, "mean coordination number": {"bar": "missed, with an error in a change of 13% (15% among films), against a bar of 10% and 69% for predicting no change", "least_change_taken_as_resolved": "17%"}}, "failed": {"Tauc gap, between like materials": "an error in a change of 29%, against a bar of 9% and 24% for predicting no change"}}, "remarks": ["Tauc's line is fitted to the cells' mean r²SCAN spectrum of independent electrons, raised by that much, where α is 100,000 to 400,000 cm⁻¹."], "density_g_per_cm3": {"mean": 4.721, "standard_error": 0.022, "cells": 6}, "youngs_modulus_gpa": {"mean": 35.198, "standard_error": 0.604, "cells": 6}, "refractive_index": {"mean": 3.957, "standard_error": 0.127, "cells": 4}, "tauc_gap_ev": {"mean": 0.719, "standard_error": 0.086, "cells": 4}, "mean_coordination": {"mean": 3.09, "standard_error": 0.014, "cells": 6}, "mean_bond_length_angstrom": {"mean": 2.484, "standard_error": 0.007, "cells": 6}, "formation_energy_ev_per_atom": {"mean": -0.086, "standard_error": 0.004, "cells": 6}, "reuss_lower_bound_on_youngs_modulus_gpa": 33.063, "neighbours": {"Ge": {"Ge": {"number": 1.583, "median_distance_angstrom": 2.51}, "S": {"number": 0.507, "median_distance_angstrom": 2.301}, "Sb": {"number": 0.278, "median_distance_angstrom": 2.709}, "Se": {"number": 1.368, "median_distance_angstrom": 2.453}}, "S": {"Ge": {"number": 2.028, "median_distance_angstrom": 2.301}, "Sb": {"number": 0.236, "median_distance_angstrom": 2.504}}, "Sb": {"Ge": {"number": 1.481, "median_distance_angstrom": 2.709}, "S": {"number": 0.315, "median_distance_angstrom": 2.504}, "Sb": {"number": 0.593, "median_distance_angstrom": 2.902}, "Se": {"number": 0.852, "median_distance_angstrom": 2.661}}, "Se": {"Ge": {"number": 2.118, "median_distance_angstrom": 2.453}, "Sb": {"number": 0.247, "median_distance_angstrom": 2.661}}}, "spectrum": {"note": "Near and below the gap it includes the defect states that so fast a quench leaves.", "photon_energy_ev": [0.2, 0.7, 1.2, 1.7, 2.2, 2.7, 3.2, 3.7], "epsilon_2": [0.0, 2.554, 4.236, 6.678, 8.873, 10.507, 11.685, 12.316]}, "notes_on_the_results": {"remarks": ["Cell 1 gave no response to a field. Its ε∞ was very uneven or far too large, as a level in the gap can make it, and is left out.", "Cell 3 gave no response to a field. Its ε∞ was very uneven or far too large, as a level in the gap can make it, and is left out.", "Cell 4 gave no response to a field. Its ε∞ was very uneven or far too large, as a level in the gap can make it, and is left out.", "HSE06's highest filled and lowest empty levels at Γ, which may be a defect's, lie 0.67, 0.86, 1.04, 0.65 eV apart in the cells. It puts the six levels on each side of the gap 0.34 eV further apart, on average, than r²SCAN does.", "The cells' own indices are 3.775, 4.049, 3.778, 4.268, and those cells' mean density is 4.723 g/cm³.", "These cells' mean spectrum absorbs at the index's wavelength (α is about 40,000 cm⁻¹), so that figure is the real part."]}, "run_times": ["melt and quench on a learned NEP in LAMMPS, and an anneal on PET-MAD-S 1.6, 6 runs (97 to 103 atoms): 717 to 793 s each on 4 vCPUs (Intel Xeon).", "r²SCAN+rVV10 relaxation in VASP, 6 runs (97 to 103 atoms): 417 to 1,137 s each on 16 vCPUs (AMD EPYC, Intel Xeon).", "r²SCAN response to a field in VASP, 4 runs (97 to 103 atoms): 1,832 to 4,209 s each on 16 vCPUs (AMD EPYC).", "r²SCAN+rVV10 force constants in VASP, 4 runs (97 to 103 atoms): 702 to 1,329 s each on 16 vCPUs (AMD EPYC).", "r²SCAN+rVV10 elastic constants in VASP, 6 runs (97 to 103 atoms): 828 to 1,636 s each on 16 vCPUs (AMD EPYC, Intel Xeon).", "HSE06 levels in VASP, 4 runs (97 to 103 atoms): 142 to 299 s each on 16 vCPUs (AMD EPYC).", "r²SCAN optical spectrum in VASP, 4 runs (97 to 103 atoms): 614 to 809 s each on 16 vCPUs (AMD EPYC)."]}